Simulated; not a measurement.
{"formula": "Y5Si2Bi", "space_group": "I4/mcm", "property": "relaxed structure and formation energy", "method": {"name": "r²SCAN", "program": "our DFT code", "known_error": "On alloys and other crystals with few anions or none in our tests, it missed measured formation enthalpies by 0.05 eV per atom and volumes by 1.5% on average. Its competing phases and elements may have used any of our builds. Put on one zero, their energies agreed within 0.13 meV per atom in nine of ten, but about one magnetic run in fifty ended in another state."}, "notes": ["A learned potential took the relaxation's first steps, and DFT finished it. No distortion of lower symmetry was looked for, except any that an order of spins or orbitals brings, so the crystal may be unstable against one.", "The values with spin–orbit coupling rest on a further run, with no atom moved and the spins started along c. All the others leave it out. In our tests on six compounds, our DFT code and VASP differed by 0.01 eV per atom on average in the coupling's effect on the formation energy.", "The hull is built from a list of measured and predicted phases of these elements, in the same method. Most of those were relaxed by a learned potential and then loosely by DFT, which in a few left the potential's cell as it was.", "In our tests the cohesive energies of 22 transition metals missed by 0.4 eV per atom on average, and a compound carries its elements' errors in proportion.", "Without spin–orbit coupling, which lowers free atoms of Tl, Pb, Bi and Po, the cohesive energy is too high.", "The states at the Fermi level are averaged over about 0.1 eV.", "A label such as Y1 counts that element's sites, in the structure's order.", "The formation energy is relative to hcp Y (ferromagnetic in r²SCAN, unlike the real metal; the moments lower that metal by about 40 meV per Y atom), diamond Si and rhombohedral Bi.", "Our list of phases has no other structure of this formula, so none was compared."], "caution": "Some of these results are doubtful; see the notes after them.", "structure": {"cell": {"a": 7.852, "c": 13.687}, "sites": [["Y", "4c", 0, 0, 0], ["Y", "16l", 0.1562, 0.6562, 0.1383], ["Si", "8h", 0.3522, 0.8522, 0], ["Bi", "4a", 0, 0, 0.25]], "relaxed_in": "r²SCAN", "before_relaxation": {"source": "a calculated one from the Alexandria database", "space_group": "I4/mcm", "cell": {"a": 7.854, "c": 13.665}, "sites": [["Y", "4c", 0, 0, 0], ["Y", "16l", 0.1559, 0.6559, 0.138], ["Si", "8h", 0.3538, 0.8538, 0], ["Bi", "4a", 0, 0, 0.25]]}}, "values": {"formation_energy_eV_per_atom": -0.799, "energy_above_hull_meV_per_atom": 27, "cohesive_energy_eV_per_atom": 4.83, "band_gap_eV": 0.0, "states_at_fermi_level_per_eV_per_atom": 0.69, "unenhanced_sommerfeld_coefficient_mJ_per_K2_per_mol_of_atoms": 1.62, "density_g_per_cm3": 5.59, "volume_Å3_per_atom": 26.37, "magnetic_order": "ferromagnetic", "kind_of_order_is_decided_in_this_method": true, "net_moment_μB_per_formula_unit": 1.84, "formation_energy_with_spin_orbit_eV_per_atom": -0.787, "band_gap_with_spin_orbit_eV": 0.0, "states_at_fermi_level_with_spin_orbit_per_eV_per_atom": 0.7, "dimensions_of_bonding": 3, "is_polar": false, "nearest_neighbours_Å": {"Y–Si": 2.89, "Y–Bi": 3.34}, "neighbours": {"Y1": "4 Si at 3.00 Å, 2 Bi at 3.42 Å and 8 Y at 3.52 Å", "Y2": "3 Si (1 at 2.89 and 2 at 3.05 Å), 2 Bi at 3.34 Å and 5 Y at 3.47 to 3.79 Å", "Si": "8 Y (2 at 2.89, 2 at 3.00 and 4 at 3.05 Å)", "Bi": "10 Y (8 at 3.34 and 2 at 3.42 Å)"}, "shortest_distances_of_other_pairs_Å": {"Si–Si": 3.28}, "lowest_mixture_of_other_formulas": [{"formula": "Y5Si3", "space_group": "P6_3/mcm", "share_of_atoms": 0.5, "formation_energy_eV_per_atom": -0.784, "structure_is_from": "the Materials Project"}, {"formula": "Y5SiBi2", "space_group": "Pnma", "share_of_atoms": 0.5, "formation_energy_eV_per_atom": -0.868, "structure_is_by_analogy": true}], "energy_above_that_mixture_meV_per_atom": 27}, "notes_on_the_results": {"notes": ["DFT often gives a metal weak moments that the real one lacks, so this one's may not be real."]}, "run_times": {"relaxation_and_ground_state": ["The learned potential PET-MAD, first guess at the structure, which DFT may not use (16 atoms): 11 s on 4 vCPUs (Intel Xeon).", "Our DFT code, r²SCAN single point, 2 runs (16 atoms): 12 s (5×5×5 k-mesh, light settings) and 18 s (3×3×3 k-mesh, spin-polarised) on 4 vCPUs (AMD EPYC).", "Our DFT code, r²SCAN single point, 11 runs (spin-polarised): from 9 s (16 atoms, 5×5×5 k-mesh, light settings) to 89 s (32 atoms, 64 k-points, light settings) on 16 vCPUs (AMD EPYC), summing to 8.5 min.", "Our DFT code, r²SCAN relaxation, 5 runs (spin-polarised): from 35 s (16 atoms, 5×5×5 k-mesh, 5 steps) to 5.8 min (64 atoms, 30 k-points, 5 steps) on 16 vCPUs (AMD EPYC), summing to 14 min.", "Our DFT code, r²SCAN single point with band energies (16 atoms, 245 k-points, bands at 70 k-points, spin-polarised): 32 s on 16 vCPUs (AMD EPYC).", "Our DFT code, r²SCAN single point with density of states (16 atoms, 75 k-points, 600-point k-mesh for the density of states, spin-polarised): 21 s on 16 vCPUs (AMD EPYC).", "Our DFT code, r²SCAN+SOC single point with density of states (16 atoms, 75 k-points, 600-point k-mesh for the density of states): 91 s on 16 vCPUs (AMD EPYC).", "Together these used 6.7 vCPU-hours."]}}